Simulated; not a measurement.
{"property": "capture of carriers at a defect's level", "host": "Hf₀.₅Zr₀.₅O₂ in hafnia's polar orthorhombic form, with Hf and Zr in alternate (001) planes", "formula": "HfZrO4", "space_group": "Pc", "defect": "N on a site of O next to Sr on a site of Hf", "symbol": "N_O–Sr_Hf", "level": "(+3/+2)", "lies_on": "site 3 of O's 4 kinds (2 Hf and 2 Zr at a mean 2.19 Å in the crystal)", "method": "Every value is calculated by DFT, and not measured, in our plane-wave PAW DFT code. Each is under its method's name: the screened hybrid HSE06; DD-r²SCAN, which is r²SCAN with a share of 1/ε∞ = 0.205 of unscreened exact exchange; the middle-range hybrid HISS; or plain r²SCAN, whose gap is too narrow. The cell has 144 sites, on r²SCAN's lattice, with one mean-value k-point and smooth cutoffs centred on 510 eV (HSE06 and HISS) and 540 eV (DD-r²SCAN and r²SCAN). Each charge's start came from a search of many sites, shapes and spins in r²SCAN and HSE06, on an earlier build. HSE06 relaxed those starts. To find two states that a downhill path joins, one charge's structure is then given the other charge and relaxed. Each method relaxed both states at those spins, and followed each along the line through the minima, with closed shells kept unpolarised. Lower electronic states were searched for at both minima's structures, and not at the other points. The points take a looser SCF tolerance than the default, which moved a test's energy by under 0.2 meV. Where the carrier leaves its orbital on the defect, the difference of the two curves is extended as a straight line. Levels have Kumagai and Oba's correction (Phys. Rev. B 89, 195205), and count from that method's own band edges. The ions beyond the cell are added, as a second vibration that a point charge displaces, to the relaxation energies, Huang–Rhys factors, light, barriers and cross-sections. Cross-sections follow Alkauskas, Yan and Van de Walle (Phys. Rev. B 90, 075202), on each method's anharmonic curves. All take HSE06's electron–phonon coupling with the bands within 26 meV of the edge, uncorrected for the cell's charge, and a point charge's Sommerfeld factor at HSE06's harmonic mean mass. That analysis is by our own code. There is no spin–orbit coupling, dispersion term, vibrational entropy or narrowing of the gap by vibrations.", "lab_check": {"result": "This kind missed most of the marks that were set before it was compared with measurements. Only its levels passed. The figures are HSE06's, mostly for Si, Ge and GaN, and no gate oxide or silicon nitride was checked.", "levels": "Passed in HSE06 and DD-r²SCAN, and missed in the other two. 55 of 57 were found, and missed by 0.13 eV on average (10% of the gap), and by up to 0.67. DD-r²SCAN's missed by 0.13, HISS's by 0.18 and r²SCAN's by 0.28. Differences within a host missed by 0.14 eV, which is 90% of their mean size, though those over 0.2 eV had the right sign in 93% of pairs. The only three in oxides (Ga₂O₃ and ZnO) were all about 0.4 eV too shallow (34 to 71% of their depth). HSE06's gaps of GaN and AlN are 8% too narrow, and the other hybrids' 5 to 16% too wide. Oxides' gaps may be further off.", "relaxation_energies": "Missed. 20 were too large by 0.17 eV on average (53% of the measured mean), as an offset and not a factor, and the other hybrids' were larger still. In GaN about 0.07 eV of that comes from how the measured ones are defined. Changes within a host were good to 28%, and those over 0.1 eV had the right sign in 96% of pairs. Ten phonon energies were 37% too low, largely as they leave out the ions beyond the cell.", "light": "Missed. All 16 energies were too low, by 0.45 eV on average (17%; DD-r²SCAN's missed by 12% and HISS's by 11%) and by up to 1.3 in ZnO, though changes over 0.2 eV within a host all had the right sign. Ten widths in GaN were within 11% on average, but their order was unreliable.", "cross_sections": "Missed badly. 30 of 44 got a value. The 16 that release under three times their relaxation energy were off by a median factor of 10, and by up to 10⁵. The other 14 were off by a median factor of about 6,000, and by up to 10¹⁰ or more, nearly all too low, as were all 7 at attractive centres.", "barriers": "Missed. The cross-sections' own had a value for only 11, which missed by 0.02 eV on average, or as much as their size. Of the 16 classical barriers on the curves, 8 were under 0.1 eV, and the rest were 0.12 to 2.3 eV. So a high barrier or a small cross-section here doesn't show that the real capture is slow."}, "known_error": "A random sample, of 69 levels of 25 defects, was repeated in HSE06 in a cell about twice as large, at one k-point. In gaps over 2 eV the levels moved by 0.3% of the gap on average, the relaxation energies by 1.5% of their mean and the barriers by 5% of theirs. In narrower gaps those were 1.3%, 7% and 27%, the last mostly in a few cases. Cross-sections typically moved under twofold, but at worst by over 10⁵ (in Ge). By the later, fuller set of those repeats, about one in nine distances between the minima, and one in seven Huang–Rhys factors, moved by 10% or more. Searching 26 crossings in all coordinates changed their barriers by about 20% of their mean, and lowered 5 by over 0.1 eV. In a small cell, VASP's HSE06 repeated 172 sums of the two relaxation energies to 0.3% of their mean in the wider gaps, and to 0.5% in the narrower. In one more it ended in another electronic state, and was 55% higher. A barrier that rests on an extended curve is rough. Searching 61 defects again, with three times the random moves, found a lower state at 7 of their 183 stable charges (4%).", "definitions": "Q is the mass-weighted distance along the straight line from the higher charge's minimum (x = 0) to the lower's (x = 1). A charge's relaxation energy is its energy at the other's structure above its own minimum. Its phonon energy is from the cell's curvature along Q about that minimum, and its Huang–Rhys factor counts the phonons in its relaxation. A barrier on the curves is the least classical energy at which the two states meet, with the carrier at its band's edge. Tunnelling or a crossing off the line can make a real activation energy far lower, and a repulsive centre's field adds to it. Marcus's is (released − λ)²/4λ, for the mean relaxation energy λ, where the two are within twofold. A capture is inverted if it releases more than the final charge's relaxation energy. Light's energies are vertical ones, between the level and that band's edge. They're given where they lie in the gap and both charges keep the carrier on the defect, and don't show that it glows. A width is at half height, for a Gaussian. It takes one vibration along the line for all those in the cell, and so is narrower than they would give wherever soft and stiff ones both take part. A cross-section is for direct capture by many phonons alone, into one final structure, and is the coefficient over √(3kT/m), with the density-of-states mass. It leaves out capture through excited or hydrogen-like states, other vibrations, Auger capture and light, so a real one can be far larger. The carrier is taken to be in its band, though many oxides trap holes by themselves. A host's atom between the sites, with an empty site beside it, has sometimes just swung aside by about 1 Å, with its bonds whole. A small v is a vacancy.", "notes_with_values_in_HSE06_unless_they_name_another_method": ["In this host HSE06 traps a hole with no defect, about 0.35 eV from its band's edge. So a defect binds one only by as much as its level is deeper than that.", "Some of these results are doubtful; see the notes after them."], "band_gap_eV": {"HSE06": 5.62, "DD-r²SCAN": 6.33, "HISS": 6.49, "r²SCAN": 4.47}, "level_above_valence_band_eV": {"HSE06": 4.03, "DD-r²SCAN": 4.38, "HISS": 4.69, "r²SCAN": 3.2}, "distance_between_the_minima_u½Å": {"HSE06": 3.68, "DD-r²SCAN": 3.68, "HISS": 3.79, "r²SCAN": 3.36}, "longest_move_of_an_atom_Å": {"HSE06": 0.17, "DD-r²SCAN": 0.18, "HISS": 0.18, "r²SCAN": 0.17}, "part_of_each_relaxation_energy_from_ions_beyond_the_cell_eV": 0.29, "states": [{"charge": 3, "net_spin_μB": 0, "structure_in_HSE06": "One O lies between the sites, with 1 N at 1.37 Å, 2 Zr at 2.18 to 2.40 Å and 4 O at 2.21 to 2.76 Å. One N lies between the sites, with 3 O at 1.37 to 1.39 Å, 1 Hf at 2.22 Å and 2 Zr at 2.68 to 2.84 Å. One Sr lies on a 7-fold site of Hf, with 7 O at 2.25 to 2.98 Å. A 4-fold site of O is empty, 1.29 Å from the O, 1.44 Å from the N and 2.24 Å from the Sr. A 4-fold site of O is empty, 1.39 Å from the O, 2.65 Å from the N and 4.10 Å from the Sr. The two empty sites are 2.56 Å apart. Of the host's other atoms, these have drawn together: Zr–O from 3.23 to 2.34 Å.", "relaxation_energy_eV": {"HSE06": 1.24, "DD-r²SCAN": 1.3, "HISS": 1.38, "r²SCAN": 1.11}, "phonon_energy_meV": {"HSE06": 24, "DD-r²SCAN": 25, "HISS": 25, "r²SCAN": 25}, "Huang_Rhys_factor": {"HSE06": 43.0, "DD-r²SCAN": 44.0, "HISS": 47.0, "r²SCAN": 37.0}}, {"charge": 2, "net_spin_μB": 1, "structure_in_HSE06": "One O lies between the sites, with 1 N at 1.38 Å, 2 Zr at 2.13 to 2.35 Å and 2 O at 2.19 to 2.30 Å. One N lies between the sites, with 3 O at 1.38 to 1.39 Å, 1 Hf at 2.18 Å and 2 Zr at 2.70 to 2.83 Å. One Sr lies on a 7-fold site of Hf, with 7 O at 2.26 to 3.02 Å. A 4-fold site of O is empty, 1.54 Å from the O, 2.77 Å from the N and 4.10 Å from the Sr. The two empty sites are 2.56 Å apart. Of the host's other atoms, these have drawn together: Zr–O from 3.23 to 2.42 Å.", "relaxation_energy_eV": {"HSE06": 1.1, "DD-r²SCAN": 1.17, "HISS": 1.26, "r²SCAN": 0.91}, "phonon_energy_meV": {"HSE06": 25, "DD-r²SCAN": 26, "HISS": 26, "r²SCAN": 25}, "Huang_Rhys_factor": {"HSE06": 36.0, "DD-r²SCAN": 38.0, "HISS": 40.0, "r²SCAN": 29.0}}], "electron_capture": {"reaction": "N_O–Sr_Hf(+3) + e⁻ → N_O–Sr_Hf(+2)", "centre": "attractive", "energy_released_eV": {"HSE06": 1.59, "DD-r²SCAN": 1.95, "HISS": 1.8, "r²SCAN": 1.26}, "barrier_rests_on_an_extended_curve_in": "HSE06, DD-r²SCAN, HISS and r²SCAN", "barrier_on_the_curves_eV": {"HSE06": 0.09, "HISS": 0.09, "r²SCAN": 0.03}, "Marcus's_barrier_eV": {"HSE06": 0.04, "DD-r²SCAN": 0.1, "HISS": 0.04, "r²SCAN": 0.02}, "emitted_light_eV": {"HSE06": 0.49, "DD-r²SCAN": 0.77, "HISS": 0.54, "r²SCAN": 0.35}, "its_width_at_0_K_eV": {"DD-r²SCAN": 0.44}, "absorbed_light_that_frees_the_carrier_eV": {"HSE06": 2.83, "DD-r²SCAN": 3.25, "HISS": 3.18, "r²SCAN": 2.37}, "doubts_on_the_cross_section": "An attractive centre often captures much faster through its hydrogen-like states.", "direct_multiphonon_cross_section_at_300_K_cm²": {"HSE06": 2e-15, "DD-r²SCAN": 1.5e-16, "HISS": 1.7e-15, "r²SCAN": 6.7e-15}, "its_range_among_the_hybrids_in_decades": 1.1, "in_HSE06": {"coupling_eV_per_u½Å": 0.0036, "coupling_taken_at": "N_O–Sr_Hf(+2)", "Sommerfeld_factor_at_300_K": 28.0, "coefficient_at_300_K_cm³_per_s": 1.7e-08, "cross_section_cm²": {"150 K": 2.5e-15, "450 K": 2e-15}, "its_activation_energy_near_300_K_eV": 0.0}}, "hole_capture": {"reaction": "N_O–Sr_Hf(+2) + h⁺ → N_O–Sr_Hf(+3)", "centre": "repulsive", "energy_released_eV": {"HSE06": 4.03, "DD-r²SCAN": 4.38, "HISS": 4.69, "r²SCAN": 3.2}, "barrier_on_the_curves_eV": {"HISS": "over 2.5"}, "Marcus's_barrier_eV": {"HSE06": 1.74, "DD-r²SCAN": 2.0, "HISS": 2.16, "r²SCAN": 1.19}, "emitted_light_eV": {"HSE06": 2.79, "DD-r²SCAN": 3.08, "HISS": 3.31, "r²SCAN": 2.09}, "its_width_at_0_K_eV": {"HSE06": 0.51, "DD-r²SCAN": 0.52, "HISS": 0.53, "r²SCAN": 0.49}, "absorbed_light_that_frees_the_carrier_eV": {"HSE06": 5.13, "DD-r²SCAN": 5.56, "HISS": 5.95, "r²SCAN": 4.12}, "doubts_on_the_cross_section": "In HSE06 the capture releases over three times its relaxation energy, where one vibration gives far too little, and other routes usually take over.", "direct_multiphonon_cross_section_at_300_K_cm²": {"HSE06": "under 1e-24", "DD-r²SCAN": "under 1e-24", "HISS": "under 1e-24", "r²SCAN": "under 1e-24"}, "in_HSE06": {"coupling_eV_per_u½Å": 0.0073, "coupling_taken_at": "N_O–Sr_Hf(+3)", "Sommerfeld_factor_at_300_K": 0.00048}}, "agreement_between_methods": {"the_level_lies": {"in the gap's upper half": "HSE06, DD-r²SCAN, HISS and r²SCAN"}, "the_lower_barrier_on_the_curves_is": {"the electron's": "HSE06, DD-r²SCAN, HISS and r²SCAN"}, "the_electron's_capture_is": {"inverted": "HSE06, DD-r²SCAN, HISS and r²SCAN"}, "the_hole's_capture_is": {"inverted": "HSE06, DD-r²SCAN, HISS and r²SCAN"}, "range_of_λ_among_the_hybrids_as_percent_of_its_mean": 12}, "atoms_in_HSE06": {"orbital_that_takes_the_carrier": "By Löwdin's projections at x = 0.5 and one k-point, which can make like atoms differ, it has 37% on Hf3 (mostly d), 18% on Zr1 (mostly d) and 9% on Zr2 (mostly d), and 4% on the half of the atoms that is furthest from the defect.", "bonds_and_near_distances_that_change_most_Å_from_+3_to_+2": ["Zr1–Hf3 3.70 → 3.40", "Hf3–O13 2.944 → 3.160", "Zr2–O10 2.446 → 2.553", "Zr3–O4 2.312 → 2.206", "Hf3–O12 2.024 → 2.124", "Zr1–O11 1.975 → 2.069", "O1–Sr1 3.271 → 3.182"], "columns": "atom | place at x = 0, in Å from the defect's middle | move to x = 1, in Å | moments at x = 0 and 1, in μB | Bader charges likewise", "nearest_atoms": ["O1 | 0.27 0.30 0.64 | 0.05 0.00 -0.15 | 0.00 0.05 | -0.87 -0.91", "N1 | 0.64 1.28 -0.26 | 0.02 0.05 -0.10 | 0.00 0.03 | 0.38 0.37", "Sr1 | -1.09 -1.49 -1.73 | 0.01 0.01 -0.01 | 0.00 0.00 | 1.61 1.61", "O2 | 1.84 1.90 0.05 | 0.02 0.04 -0.07 | 0.00 0.00 | -0.88 -0.89", "O3 | -0.32 2.29 -0.13 | 0.00 0.01 -0.04 | 0.00 0.00 | -0.88 -0.88", "Zr1 | -1.79 0.99 0.83 | 0.10 -0.10 0.09 | 0.00 0.20 | 2.66 2.56", "Hf1 | 1.72 0.94 -2.16 | 0.02 0.01 -0.05 | 0.00 0.00 | 2.70 2.69", "O4 | 0.12 -0.04 4.18 | 0.04 0.01 0.15 | 0.00 0.03 | -1.41 -1.43", "O5 | -2.06 -3.27 -2.73 | 0.00 0.00 0.00 | 0.00 0.00 | -1.34 -1.35", "O6 | -2.64 -0.29 -0.45 | 0.03 -0.02 0.03 | 0.00 0.00 | -1.36 -1.36", "O7 | 0.80 -2.54 -2.75 | 0.00 0.00 0.00 | 0.00 0.00 | -1.34 -1.35", "Zr2 | 1.50 -1.74 0.95 | -0.06 0.02 0.03 | 0.00 0.08 | 2.70 2.67", "O8 | -0.34 -2.37 0.39 | -0.04 -0.01 0.00 | 0.00 0.03 | -1.34 -1.35", "O9 | 0.16 0.06 -3.14 | 0.01 0.00 -0.01 | 0.00 0.00 | -1.39 -1.39", "Hf2 | 1.67 1.10 3.31 | -0.03 -0.03 -0.01 | 0.00 0.06 | 2.77 2.75", "Hf3 | -1.22 -1.59 3.42 | 0.04 0.10 -0.12 | 0.00 0.33 | 2.78 2.44", "O10 | 2.72 -0.36 -0.65 | 0.04 0.04 -0.04 | 0.00 0.00 | -1.40 -1.39", "O11 | -3.11 2.12 -0.10 | 0.03 -0.05 0.07 | 0.00 0.01 | -1.34 -1.35", "Zr3 | 1.26 -1.39 5.67 | -0.03 -0.01 0.01 | 0.00 0.01 | 2.76 2.75", "O13 | -3.17 -3.12 5.01 | -0.04 -0.04 0.05 | 0.00 0.00 | -1.38 -1.38"]}, "curves_in_HSE06": {"columns": "x | Q in u½Å | the cell's energy in eV above its own minimum, of N_O–Sr_Hf(+3) | of N_O–Sr_Hf(+2). Brackets mark a point that the curve leaves out, as one charge's electrons are changing their state there or before it, and a dash one that wasn't obtained.", "points": ["-1.63 | -5.98 | 2.609 | –", "-1.20 | -4.42 | 1.406 | –", "-0.79 | -2.91 | 0.603 | –", "-0.38 | -1.41 | 0.140 | (1.173)", "0.00 | 0.00 | 0.000 | 0.816", "0.25 | 0.92 | 0.059 | 0.502", "0.50 | 1.84 | 0.238 | 0.237", "0.75 | 2.76 | 0.537 | 0.062", "1.00 | 3.68 | 0.957 | 0.000", "1.38 | 5.08 | 1.835 | 0.155", "1.74 | 6.41 | 2.943 | 0.613", "2.11 | 7.76 | 4.336 | 1.410", "2.49 | 9.16 | 6.068 | 2.609"]}, "host_crystal": {"primitive_cell_Å": ["0.0000 5.0511 0.0000", "-0.0077 0.0000 5.0781", "5.2654 0.0000 -0.0080"], "supercell_matrix": [[-2, 1, -1], [1, -2, -1], [-1, -2, 1]], "nearest_image_Å": 12.5, "means_over_directions_in_r²SCAN": {"optical_permittivity": 4.88, "static_permittivity": 23.6, "mean_longitudinal_optical_phonon_meV": 83}, "masses_of_one_band_and_valley_in_HSE06": {"electron": {"density_of_states": 1.8, "harmonic_mean": 1.8}, "hole": {"density_of_states": 2.5, "harmonic_mean": 1.7}}}, "notes_on_the_results": {"notes_with_values_in_HSE06_unless_they_name_another_method": ["In N_O–Sr_Hf(+3), N has left its site.", "The search for starts, in HSE06 or r²SCAN, met a state a little under its own lowest N_O–Sr_Hf(+3), at this charge or another, in which the host had rearranged further or another defect had formed. That state wasn't taken as a start.", "This N_O–Sr_Hf(+2) lies 3.23 eV above the lowest that was found at that charge, which lies on site 2 of O's 4 kinds (2 Hf and 1 Zr at a mean 2.11 Å in the crystal). The level between the two charges' lowest states, which needs a change of site, is at 0.80 eV from the valence band's edge.", "In N_O–Sr_Hf(+2), N has left its site.", "In HISS the charge correction of N_O–Sr_Hf(+3) is large or fits poorly, so the level is less sure.", "In r²SCAN the carrier changes its orbital on the defect between the minima. The curves keep to one orbital, so barriers beyond that change are less sure."]}, "run_times": ["HSE06 relaxation and search for lower electronic states in our DFT code, 4 runs (144 atoms): 31 to 41 s each on one H100.", "HSE06 in our DFT code: both charges' relaxations, the points of both curves, and the searches for lower electronic states (144 atoms): 227 s on one H100.", "HSE06 relaxation of the perfect supercell, and band edges in the primitive cell, in our DFT code (144 atoms): 24 s on one H200.", "HSE06 electron–phonon couplings with the band edges in our DFT code (144 atoms): 150 s on one H100.", "DD-r²SCAN in our DFT code: both charges' relaxations, the points of both curves, and the searches for lower electronic states (144 atoms): 237 s on one H100.", "DD-r²SCAN relaxation of the perfect supercell, and band edges in the primitive cell, in our DFT code (144 atoms): 24 s on one H200.", "HISS in our DFT code: both charges' relaxations, the points of both curves, and the searches for lower electronic states (144 atoms): 266 s on one H100.", "HISS relaxation of the perfect supercell, and band edges in the primitive cell, in our DFT code (144 atoms): 34 s on one H200.", "r²SCAN in our DFT code: both charges' relaxations, the points of both curves, and the searches for lower electronic states (144 atoms): 798 s on 32 vCPUs (Intel Xeon 6975P-C).", "r²SCAN relaxation of the perfect supercell, and band edges in the primitive cell, in our DFT code (144 atoms): 17 s on 32 vCPUs (AMD EPYC)."]}